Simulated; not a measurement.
{"material": "amorphous SiO₂/largely crystalline HfO₂ with an oxide layer of La", "family": "dipole layers between amorphous silica and largely crystalline hafnia", "design": {"dopant": "La", "codopant": null, "share": 50}, "added_cations_1e14_per_cm2": {"La": 7.26}, "method": "Learned potentials made this structure. NEP89 quenched the two films, and PET-MAD relaxed them, and then, with every mass set to 25 u, melted the middle of the stack at 5000 K, held it at 3200 K for 4.5 ps, cooled it to 1400 K in 9 ps and then to 100 K, and relaxed it. r²SCAN at 500 eV (PAW, Γ point, dipole correction) then relaxed it for up to 12 steps, towards 0.12 eV/Å. Atoms tagged 0 stayed where the potentials put them, and those tagged 2 moved as one body. The undoped stacks' and crystalline oxides' values were calculated beforehand in the DFT code, with the same PAW files. A threshold shift is the vacuum step of a blank, which is the same stack with a layer of HfO₂, less this stack's.", "check_against_measurements": "This method missed its check: for six elements, differences between mean shifts were 0.32 V off, where 0.25 was allowed and predicting no change gives 0.44. That supports a large change's direction, and not its size. The other quantities are unchecked.", "limits": "There is no silicon channel, gate metal or fixed charge, and the layer was put at the interface by hand. The potentials have no explicit long-range electrostatics. PET-MAD's energies favour large dipoles more than r²SCAN's do, so it probably exaggerates differences between layers. The slab's free faces can set its gap. The melt's height is fixed by an assumed volume for each oxide, which the added thickness mostly repeats.", "note": "This is one small glass. Its step scatters from glass to glass by 0.6 to 1.2 V, depending on the layer, so only the mean of many is a prediction. A state's shares are as the DFT code divides it among the atoms, and another division would give other shares.", "zero_of_the_shifts": "The blank only adds HfO₂ to HfO₂, which should shift nothing, yet its vacuum step lies 0.26 ± 0.05 V from that of the stack with no layer, for an unknown cause. So the zero of these shifts is unsure by about that much, and those from the blank were mostly more negative than the measured ones.", "threshold_shift_of_all_cells_V": {"mean": -0.573, "standard_error": 0.06, "cells": 127, "mean_from_the_stack_with_no_layer": -0.309}, "r2SCAN": {"vacuum_step_hafnia_less_silica_eV": -1.014, "slab_gap_eV": 4.342, "highest_filled_state_shares": {"Si": 0.0, "O": 0.88, "Hf": 0.02, "La": 0.09}, "lowest_empty_state_shares": {"Si": 0.0, "O": 0.4, "Hf": 0.6, "La": 0.0}, "threshold_shift_V": -0.818, "largest_force_left_eV_per_angstrom": 0.054, "dopants": {"La": {"effective_coordination_number": 5.71, "oxygen_bond_angstrom": 2.428, "share_of_its_oxygens_on_Si": 0.4, "share_of_its_oxygens_on_Hf": 0.56}}, "Si_O_Si_bridges": 42, "oxygens_on_one_Si": 12, "O_O_bonds": 0}, "structure_from_the_learned_potentials": {"cell_angstrom": [10.5, 10.5, 30.0], "elements": "Si O O O O Si O Si O O O O O O O O Si O O O O Si Si O Si Si Si Si O O O O O O O O O Si O O O Si Si O O O Si O Si Si Si Si O O Si O O O O O O O Si Si O O Si Si O Si O O Hf O O O Hf O O Hf O Hf Hf Hf O O O Hf Hf Hf O O O O O O O O O O O Hf O Hf Hf O O O Hf Hf O Hf O Hf O O O O O Hf Hf O O O O O Hf O O O O Hf Hf O Hf O O O O O O O Hf Hf O La La La O La O O O La La La O O O O O O O La", "tags": "11111001100110100000000001110111011111111100100110011011011010110000000121211111112121121212121212212222112111111121222221222111221221112222122211111111111111111111", "positions_angstrom": [[2.903, 0.482, 11.384], [3.917, 3.764, 13.729], [10.422, 0.14, 12.249], [2.616, 6.385, 12.326], [4.281, 0.019, 10.742], [8.188, 0.898, 7.059], [1.486, 5.811, 5.41], [7.042, 1.038, 13.127], [0.449, 7.704, 11.402], [5.612, 6.841, 7.407], [10.018, 4.666, 8.669], [9.747, 4.067, 14.168], [8.562, 6.7, 10.998], [2.063, 1.444, 8.03], [8.856, 9.176, 10.569], [3.98, 1.221, 6.081], [5.26, 0.381, 6.652], [0.76, 6.857, 7.725], [5.217, 0.581, 8.253], [10.128, 4.132, 6.163], [8.543, 2.496, 7.386], [6.962, 6.324, 8.205], [1.515, 7.2, 6.319], [6.756, 0.891, 6.247], [4.861, 9.972, 9.361], [1.242, 6.276, 11.472], [9.644, 1.301, 11.394], [7.097, 2.774, 15.633], [9.312, 0.175, 6.085], [3.113, 2.009, 11.935], [6.185, 6.33, 12.159], [5.663, 1.864, 12.784], [3.102, 7.544, 6.533], [2.467, 10.165, 12.717], [10.148, 2.732, 11.983], [6.692, 10.072, 13.616], [6.274, 9.385, 9.929], [9.801, 8.202, 14.56], [1.849, 0.171, 10.212], [10.164, 1.278, 9.811], [6.706, 5.55, 9.644], [9.566, 4.154, 12.571], [1.259, 4.335, 6.124], [4.125, 8.691, 8.668], [1.597, 5.759, 9.978], [7.865, 5.227, 7.34], [2.407, 1.551, 6.4], [8.979, 8.1, 13.134], [9.346, 7.972, 11.547], [0.943, 5.465, 8.546], [9.067, 4.085, 7.418], [7.754, 9.161, 9.358], [8.094, 4.433, 11.902], [0.387, 9.993, 7.949], [0.999, 10.313, 13.403], [10.075, 6.82, 15.296], [1.448, 0.438, 5.704], [0.764, 8.851, 14.1], [8.068, 1.174, 11.824], [7.754, 7.709, 8.638], [8.012, 2.506, 16.998], [8.077, 10.421, 8.404], [7.308, 5.702, 11.171], [4.45, 2.858, 12.431], [0.643, 8.482, 5.767], [5.111, 9.277, 6.328], [0.287, 9.986, 6.326], [4.492, 8.036, 7.211], [2.027, 2.975, 5.666], [0.948, 0.635, 8.95], [1.867, 4.512, 7.627], [4.807, 4.078, 11.467], [8.362, 9.69, 23.051], [3.48, 0.775, 18.755], [4.481, 9.683, 24.538], [8.439, 2.64, 20.864], [10.083, 0.865, 20.408], [0.703, 0.681, 18.567], [8.627, 7.944, 18.816], [1.949, 6.246, 18.868], [5.597, 2.413, 16.056], [7.254, 6.42, 19.169], [0.527, 0.928, 24.148], [4.503, 7.769, 20.49], [7.247, 0.941, 22.768], [8.588, 6.253, 20.9], [3.632, 9.691, 20.85], [5.779, 0.936, 24.162], [4.424, 5.624, 12.785], [3.119, 6.174, 23.057], [5.607, 3.092, 19.522], [1.672, 9.676, 24.576], [8.268, 4.503, 18.955], [4.482, 6.177, 24.539], [8.732, 0.855, 18.819], [1.674, 6.173, 24.576], [0.929, 0.915, 14.562], [6.927, 6.189, 24.59], [1.677, 2.674, 24.575], [0.794, 7.963, 18.723], [4.532, 4.433, 22.574], [0.53, 7.926, 24.153], [4.528, 0.931, 22.576], [0.529, 4.426, 24.152], [4.518, 1.043, 20.423], [2.999, 2.762, 16.299], [4.484, 2.685, 24.531], [6.686, 9.899, 17.128], [7.479, 2.535, 19.115], [10.019, 7.958, 20.406], [5.73, 5.956, 20.391], [7.442, 9.681, 18.934], [3.395, 2.664, 20.943], [9.91, 4.549, 20.356], [9.774, 0.94, 22.564], [3.236, 6.167, 20.91], [9.779, 7.934, 22.569], [4.532, 7.925, 22.579], [9.732, 9.689, 24.522], [5.778, 4.436, 24.164], [8.365, 6.189, 23.057], [6.201, 8.298, 19.665], [7.25, 7.937, 22.772], [6.927, 2.687, 24.584], [6.924, 9.687, 24.581], [8.655, 9.682, 20.864], [4.415, 4.428, 20.454], [2.425, 6.062, 16.865], [2.001, 0.926, 22.76], [9.733, 6.184, 24.53], [0.42, 2.747, 20.342], [8.363, 2.69, 23.053], [3.118, 9.677, 23.059], [6.348, 0.713, 19.768], [2.05, 9.611, 18.888], [0.751, 9.683, 20.625], [9.776, 4.438, 22.568], [2.005, 7.924, 22.767], [7.249, 4.442, 22.773], [2.001, 4.425, 22.762], [3.362, 4.635, 18.793], [9.735, 2.686, 24.524], [5.78, 7.933, 24.166], [3.117, 2.677, 23.054], [0.43, 4.834, 18.522], [4.296, 0.538, 16.483], [2.623, 7.817, 15.496], [4.707, 4.732, 16.42], [0.612, 6.199, 20.6], [6.597, 8.432, 15.166], [7.14, 4.359, 15.395], [2.238, 9.672, 16.894], [4.521, 6.307, 14.656], [9.781, 0.771, 16.527], [1.563, 3.141, 14.556], [1.803, 2.809, 18.302], [3.356, 7.893, 18.883], [9.017, 9.264, 15.473], [4.507, 9.098, 15.37], [7.728, 1.821, 14.445], [0.233, 2.914, 16.467], [0.243, 5.211, 12.154], [6.443, 6.192, 17.412], [9.303, 4.864, 16.411]]}, "structure_after_r2SCAN": {"cell_angstrom": [10.5, 10.5, 30.0], "elements": "Si O O O O Si O Si O O O O O O O O Si O O O O Si Si O Si Si Si Si O O O O O O O O O Si O O O Si Si O O O Si O Si Si Si Si O O Si O O O O O O O Si Si O O Si Si O Si O O Hf O O O Hf O O Hf O Hf Hf Hf O O O Hf Hf Hf O O O O O O O O O O O Hf O Hf Hf O O O Hf Hf O Hf O Hf O O O O O Hf Hf O O O O O Hf O O O O Hf Hf O Hf O O O O O O O Hf Hf O La La La O La O O O La La La O O O O O O O La", "tags": "11111001100110100000000001110111011111111100100110011011011010110000000121211111112121121212121212212222112111111121222221222111221221112222122211111111111111111111", "positions_angstrom": [[2.882, 0.502, 11.348], [3.913, 3.855, 13.556], [10.34, 0.172, 12.104], [2.568, 6.481, 12.307], [4.262, 0.027, 10.728], [8.188, 0.898, 7.059], [1.486, 5.811, 5.41], [6.987, 1.07, 12.84], [0.419, 7.73, 11.334], [5.612, 6.841, 7.407], [10.018, 4.666, 8.669], [9.654, 4.082, 14.018], [8.592, 6.653, 10.882], [2.063, 1.444, 8.03], [8.836, 9.171, 10.533], [3.98, 1.221, 6.081], [5.26, 0.381, 6.652], [0.76, 6.857, 7.725], [5.217, 0.581, 8.253], [10.128, 4.132, 6.163], [8.543, 2.496, 7.386], [6.962, 6.324, 8.205], [1.515, 7.2, 6.319], [6.756, 0.891, 6.247], [4.861, 9.972, 9.361], [1.219, 6.318, 11.424], [9.607, 1.355, 11.254], [6.987, 2.808, 15.286], [9.312, 0.175, 6.085], [3.054, 2.051, 11.844], [6.211, 6.374, 12.081], [5.628, 1.946, 12.539], [3.102, 7.544, 6.533], [2.408, 10.192, 12.666], [10.147, 2.764, 11.855], [6.656, 10.081, 13.234], [6.262, 9.374, 9.927], [9.7, 8.196, 14.45], [1.825, 0.144, 10.197], [10.164, 1.337, 9.699], [6.664, 5.534, 9.603], [9.531, 4.168, 12.432], [1.259, 4.335, 6.124], [4.125, 8.691, 8.668], [1.629, 5.773, 9.957], [7.865, 5.227, 7.34], [2.407, 1.551, 6.4], [8.872, 8.031, 13.035], [9.309, 7.946, 11.472], [0.943, 5.465, 8.546], [9.067, 4.085, 7.418], [7.736, 9.162, 9.342], [8.058, 4.405, 11.771], [0.387, 9.993, 7.949], [0.904, 10.365, 13.268], [10.104, 6.827, 15.134], [1.448, 0.438, 5.704], [0.61, 8.923, 13.956], [8.016, 1.259, 11.553], [7.754, 7.709, 8.638], [7.884, 2.574, 16.662], [8.077, 10.421, 8.404], [7.307, 5.705, 11.098], [4.401, 2.936, 12.248], [0.643, 8.482, 5.767], [5.111, 9.277, 6.328], [0.287, 9.986, 6.326], [4.492, 8.036, 7.211], [2.027, 2.975, 5.666], [0.948, 0.635, 8.95], [1.867, 4.512, 7.627], [4.705, 4.154, 11.261], [8.144, 9.697, 22.651], [3.29, 0.771, 18.388], [4.263, 9.69, 24.138], [8.216, 2.654, 20.485], [9.882, 0.849, 20.025], [0.52, 0.664, 18.207], [8.448, 7.957, 18.433], [1.777, 6.248, 18.486], [5.5, 2.397, 15.693], [7.074, 6.452, 18.816], [0.309, 0.935, 23.748], [4.309, 7.774, 20.095], [7.029, 0.948, 22.368], [8.389, 6.266, 20.521], [3.426, 9.691, 20.455], [5.561, 0.943, 23.762], [4.405, 5.69, 12.61], [2.901, 6.181, 22.657], [5.427, 3.144, 19.078], [1.454, 9.683, 24.176], [8.091, 4.527, 18.596], [4.264, 6.184, 24.139], [8.534, 0.855, 18.437], [1.456, 6.18, 24.176], [0.825, 1.005, 14.373], [6.709, 6.196, 24.19], [1.459, 2.681, 24.175], [0.621, 7.958, 18.348], [4.314, 4.44, 22.174], [0.312, 7.933, 23.753], [4.31, 0.938, 22.176], [0.311, 4.433, 23.752], [4.326, 1.036, 20.038], [2.901, 2.752, 16.026], [4.266, 2.692, 24.131], [6.428, 9.884, 16.77], [7.291, 2.543, 18.738], [9.836, 7.964, 20.021], [5.532, 5.981, 20.008], [7.248, 9.686, 18.539], [3.21, 2.671, 20.53], [9.718, 4.558, 19.986], [9.556, 0.947, 22.164], [3.034, 6.172, 20.511], [9.561, 7.942, 22.169], [4.314, 7.932, 22.179], [9.514, 9.696, 24.122], [5.56, 4.443, 23.764], [8.147, 6.196, 22.657], [6.017, 8.319, 19.301], [7.032, 7.944, 22.371], [6.709, 2.694, 24.184], [6.706, 9.694, 24.181], [8.448, 9.695, 20.477], [4.246, 4.44, 20.065], [2.265, 6.007, 16.483], [1.783, 0.933, 22.36], [9.515, 6.191, 24.13], [0.201, 2.74, 19.992], [8.145, 2.697, 22.653], [2.9, 9.684, 22.659], [6.15, 0.743, 19.361], [1.873, 9.603, 18.501], [0.552, 9.675, 20.26], [9.558, 4.445, 22.168], [1.787, 7.931, 22.367], [7.031, 4.45, 22.373], [1.783, 4.432, 22.362], [3.203, 4.654, 18.416], [9.517, 2.693, 24.124], [5.562, 7.94, 23.766], [2.899, 2.684, 22.654], [0.269, 4.833, 18.192], [4.172, 0.528, 16.142], [2.517, 7.786, 15.141], [4.613, 4.702, 16.146], [0.417, 6.215, 20.24], [6.418, 8.408, 14.794], [7.0, 4.384, 15.026], [2.115, 9.645, 16.534], [4.528, 6.384, 14.45], [9.616, 0.841, 16.19], [1.486, 3.233, 14.358], [1.674, 2.79, 18.026], [3.195, 7.884, 18.471], [8.849, 9.214, 15.342], [4.352, 9.155, 14.915], [7.687, 1.82, 14.164], [0.129, 2.95, 16.222], [0.235, 5.225, 12.08], [6.336, 6.225, 17.037], [9.173, 4.893, 16.189]]}, "run_times": ["melt and quench of 2 cells with the learned potential PET-MAD, 64 runs (164 atoms): 2,375 to 5,383 s each on 4 vCPUs (AMD EPYC, Intel Xeon).", "r²SCAN relaxation, 128 runs (164 atoms): 133 to 978 s each on 16 vCPUs (AMD EPYC, Intel Xeon).", "HSE06 single point, 4 runs (164 atoms): 462 to 799 s each on 16 vCPUs (AMD EPYC, Intel Xeon)."]}